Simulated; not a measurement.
{"film": "W", "face": "W(110)", "precursor": "WCl5", "co_reactants": ["CH3CH2OH"], "about": "A calculated cycle of thermal atomic layer deposition (ALD), in growth on one face of the film itself, so it says nothing of nucleation on another material. Its values are calculated, and use a measurement only where they say so. The precursor and the process may never have been tried, and volatility wasn't calculated. * marks an adsorbed species, (g) a gas and (s) a solid. Formulas show which atoms are joined, and no multiple bonds.", "caveat": "In rev-vdW-DF2's tests of this slab with Cl, CO and an adatom, a finer k-mesh than the energies' moved an energy of adsorption by up to 0.04 eV (2.1%), a wider cell (where the site was the same) by 0.010 eV (0.5%), and more held layers by 0.02 eV (0.8%), where the percentages are of those energies' mean size.", "series": ["Thermal ALD on W(110) with CH3CH2OH, in which the metal's precursor changes", "Thermal ALD on W(110) from WCl5, in which the co-reactant changes", "Thermal ALD from WCl5 and CH3CH2OH, in which the film or its face changes"], "conditions": "WCl5 at 10 Pa for 2 s, then CH3CH2OH at 100 Pa for 10 s, each followed by 5 s in vacuum.", "method": {"slab": "The slab was cut from the crystal at rev-vdW-DF2's lattice (a = 3.172 Å), and is 6.7 Å thick, with its lowest 50% of atoms held.", "dft": "Plane-wave PAW DFT in our DFT code. Each adsorbed fragment and each step was calculated alone on a slab about 11 to 14 Å wide. Learned potentials proposed poses and paths, and rev-vdW-DF2 gave the structures and the adsorbates' harmonic vibrations. r²SCAN+rVV10, optB88-vdW and RPBE are single points on those. optB88-vdW is close kin to rev-vdW-DF2, so their agreement shows little. RPBE has no dispersion, and can leave a molecule unbound on those structures, which acts as a false barrier to its landing, so its kinetics means little for bulky precursors.", "network": "The steps were listed by rule: the loss of each ligand, the scissions of small fragments, chosen transfers of H and of ligands, and the ways to volatile products. A step outside that list may be faster. A metal complex or silane that any of our cycles doses is taken only in the pose in which it lands, even where a step makes it on the face. Some have a form that is lower by 0.2 to about 2 eV, so such a step can be far too slow. A larger ligand breaks down only by the one or two routes that a rough search with the learned potential PET-MAD found easiest, and takes H in one order. That choice matters: for one Ru precursor, adding other cycles' carbon fragments cut the growth 7 to 600 times, and the precursor's own deposition thousands of times.", "rates": "Harmonic transition-state theory, on the adsorbates' own modes less a saddle's lowest, with those under 50 cm⁻¹ raised to that, and ideal gases with their full entropy. There's no tunnelling, and equivalent paths count once. Diffusion and a molecule's landing in its adsorbed state are assumed to have no barrier. An atom joins or leaves a solid, with no barrier, as a bare adatom. On a flat face a lone one usually lies well above the solid, so the last ligand may leave more easily at a real step or island. A metal atom can also do so with one of the face's O, as at a kink, and in a further run with one halogen. Either can give etching, which may or may not be real. Where DFT's layers of a compound film's own elements, or of Al or Zn, gather into islands, atoms also pass straight between those and the solids, which can speed etching as well as growth, though a step's values are a lone adatom's. Other atoms first have to leave theirs.", "simulation": "Our own mean-field rate equations, with 15 sites a nm² and nothing fitted to measurements, ran from the clean face for up to 100 cycles. Residues can go on building up for thousands, so even a growth that isn't marked as still changing may later fall, or stop. By-products never return, one with a metal, Si or B but no C or H leaves no faster than its vapour pressure in that functional allows (where it isn't also a reactant, and the calculated solids and 100 Pa of O2 can make it up; RPBE's is often many powers of ten above the others', and can give false etching), and the face keeps its structure. In a cycle, residues stay on top and block the face, and a solid that their chemical potentials favour is only noted. The precursor was also run by itself, on the steps that all its cycles on this face share, and once more with its metal's carbides, nitrides, oxides and phosphides free to grow and one atomic layer of the film within reach. Any carbon of its own can also become graphite, with no barrier, in a third such run, and in no other. In those three its own O, and its N except on a nitride, are crowded as its other fragments are. No other solid has a surface of its own, so the model can miss the growth of an oxide that ends a real window. The cycles ended sooner only where they repeated exactly, or were very slow to integrate. Any others are marked as still changing if their deposit varied by over 5% plus 0.005 atoms a nm² in the last 30, unless they swing. A swing's mean can depend on the time steps. Bare foreign adatoms that are under 1e-20 a site name no solid, unless the face also holds islands of them, or bare carbon chains.", "crowding": "A fragment's binding weakens as in DFT's layers of it, or of one with the same two or more atoms other than H, and steeply beyond the densest, which a small cell can make too sharp for a large ligand. Any other, and NH3, is raised by the layer's spreading pressure times its van der Waals footprint, and if it's volatile by at most its binding. Any attraction in DFT's layers is left out, unless single atoms gather into islands. A gas with a calculated vapour pressure counts as volatile above 1e-4 Pa, a sharp switch that can itself start or stop the growth. Only this cycle's own layers lend their curves, so another cycle on this face may crowd the same fragment differently. A molecule that may lie on top of the layer takes almost no room, so one that evaporates slowly can pile up past a layer. A metal complex's saddle is raised as its reactants are, and any other by the mean of its two sides. There are no hydrogen bonds between unlike species, so NH3 and H2O are hindered too much. In 5678 of our rev-vdW-DF2 calculations of a fragment or a saddle in a layer of another, made after this rule was chosen, the mean rise was 0.52 eV, and 0.80 eV by this rule, whose mean error was 0.50 eV (77% of the rises' mean size). 40% of those layers were of O, CO, Cl or F, and 75% on pure metals. A full layer can jam, since a step's products need their whole size in it, which can give a false lack of growth. Growth can be very sensitive to those sizes: making one residue 7% smaller cut one cycle's a hundredfold, and giving fragments that differ only in H their own sizes, in place of one, moved some onsets by over 200 K, in several functionals alike. The model also assumes that H crowds only H, that bare metal atoms crowd only each other, that a co-reactant's own O, N, halogen, Si, B, Al or Zn species crowd only each other (but for O beside a halide or oxide precursor), and that all the rest crowd each other. In DFT's layers those groups do crowd each other. The assumption stands in for a real layer's defects and for reactions on top of it, so the groups' amounts can add up to more than a real face holds. One further run has a single group. Where a layer was calculated in two cells, and its lone fragment binds more strongly in the wider one than in the narrower, that gain is left out, as is any smaller repulsion."}, "checks_against_measurements": ["This model missed our pass mark against published processes (70% of each outcome right, and temperatures within 50 K, better than guessing their median and 75% in order). So did an earlier version, whose cases guided its changes. It ran at its own doses, on flat faces, and is fitted to no case, but wasn't built blind to any. Growth counted, self-limited or not, at any temperature that the paper tried, unless one foreign solid stayed favoured. The figures are rev-vdW-DF2's. Its new cases are too few for a pass. Of 6 processes that grew the metal, it grew it in 3, but all of those are just old cases with one more dose. In 6 that grew an oxide or a nitride, it grew no metal, but nothing else either. For 7 precursors, its temperatures of decomposition were a mean 219 K from the published ones (42% of the absolute temperature; +162 K with its sign), or 120 K (23%; +40 K) if their carbon can become graphite, against 85 K for guessing their median. Many of the published ones are only upper bounds, and one is disputed. On the old cases, which are no test of the changes, it grew the metal in 19 of the 24 that did (RPBE in 4, and rev-vdW-DF2 in 2 if every adsorbate crowds every other), and wrongly in 3 of the 11 that didn't. It was off by 78 K (16%; +58 K) in 18 lowest reported temperatures of growth, against 47 K for guessing, and by 267 K (50%; +255 K) in 8 of decomposition, or 126 K (24%; +37 K) with graphite, against 86 K. Temperatures outside 50 to 650 °C count as those ends, and without graphite 9 of the 15 precursors didn't decompose below 650 °C. Most of the processes that grew the metal burn the ligands of Ru, Rh or Ir, and none confirms the model's growth from a chloride, or of a silicide or an aluminide.", "The model also missed our pass mark on published processes for Co, Cu, Ni, Pt, W and four nitrides, with no silicide or aluminide among them. They were listed beforehand, but the model was then changed after runs on closely related cycles, and a few weren't calculated. In rev-vdW-DF2 it grew the metal in 13 of 15 that did (7 if every adsorbate crowds every other, and 4 in RPBE), though two of those were only a Cu precursor's own decomposition. The count stayed at 13 until more of nitrogen's steps were added, which made it 14, but that came after these results had been seen, so the gain is no test. It grew the metal in just 2 of 12 more that had been set aside as poorer tests. It grew a conducting nitride in 2 of 10 that did, and only from 450 °C. Of 28 that gave an oxide, another nitride or nothing, it wrongly grew the conductor in 11 (4 with that crowding), and nothing in 14. With O₂ or O₃ as the only co-reactant, all 12 processes of Co, Cu, Ni and W really gave oxides, but it gave the metal in 7. It was off by a mean 122 K (23% of the absolute temperature; +89 K with its sign) in 11 lowest reported temperatures of growth, most of all on the nitrides, against 79 K for guessing their median. In 11 temperatures of decomposition, many only bounds and none on Cu or Ni, it was off by 264 K (51%; +264 K), or 135 K (26%; +84 K) with graphite, against 66 K. Those figures count as 650 °C the 2 that didn't grow below that, and the 7 that didn't decompose (1 with graphite).", "Against the tabulated enthalpies of 26 whole reactions of 12 precursors (halides, carbonyls and RuO₄), for each molecule of precursor, the mean absolute error was 1.57 eV (47% of the mean size) in rev-vdW-DF2, 1.59 (47%) in r²SCAN+rVV10, 1.94 (57%) in optB88-vdW and 1.76 (52%) in RPBE. Every one was too far uphill in every method, so the methods' spread doesn't show this error. VASP repeated three of them in all but RPBE, and was a further 0.05 to 0.36 eV uphill (2% to 13% of the error). In rev-vdW-DF2, 93 differences between them of over 0.3 eV (5.1 on average) were 15% off, and 95% had the right sign. So rev-vdW-DF2 missed our pass mark (0.5 eV and 15%). For 3 that burn two precursors' ligands, the mean absolute error was 5.53 eV (8.9% of the mean size) in rev-vdW-DF2, 4.46 (7.1%) in r²SCAN+rVV10, 5.67 (9.1%) in optB88-vdW and 4.88 (7.8%) in RPBE. So rev-vdW-DF2 missed our pass mark (the same).", "Against 15 barriers of small molecules on Ru, Rh, Ir and NiAl, derived from measurements (three are those of functionals that match molecular beams, one of them RPBE), the mean absolute error was 0.41 eV (46% of the mean size) in rev-vdW-DF2, 0.50 (55%) in r²SCAN+rVV10, 0.35 (39%) in optB88-vdW and 0.16 (18%) in RPBE. On average rev-vdW-DF2 put the 7 from the gas 0.56 eV (77%) too low, the 5 splittings on the surface 0.29 eV (31%) too low and the 3 recombinations 0.28 eV (22%) too high. In rev-vdW-DF2, 29 differences between them of over 0.2 eV (0.87 on average) were 58% off, and 86% had the right sign. So rev-vdW-DF2 missed our pass mark (0.2 eV and 25%, with differences under 50% off and 85% right in sign). RPBE met it. Trends between faces are barely tested. No measured case had a halogen, a precursor or a large ligand, or was on Mo or a silicide.", "Against 9 binding energies of H, O and small molecules on Ru, Rh and Ir, derived from measurements, the mean absolute error was 0.33 eV (29% of the mean size) in rev-vdW-DF2, 0.49 (43%) in r²SCAN+rVV10, 0.33 (29%) in optB88-vdW and 0.29 (25%) in RPBE. In rev-vdW-DF2, all of them were too strong. RPBE's error is mostly that of NH₃ and two alkanes, which it binds too weakly or not at all. In rev-vdW-DF2, 7 differences between them of over 0.2 eV (0.61 on average) were 25% off, and 100% had the right sign. So rev-vdW-DF2 missed our pass mark (0.2 eV and 25%, with differences under 50% off and 85% right in sign). Trends between faces are barely tested. No measured case had a halogen, a precursor or a large ligand, or was on Mo or a compound."], "this_network": {"fragments": 57, "steps": {"with a saddle": 83, "with no saddle on their lowest proposed path": 3, "with an estimated top": 4, "dropped, since a fragment of theirs falls apart by itself": 1}, "layers": 11}, "how_steps_are_given": "Each functional's list is the reaction energy and the barrier (electronic, in eV), and log10 of the rate constant per second at 200, 300 and 400 °C. All are for the bare face, and count from reactants that lie apart, so crowding changes them. A rate is the constant times each reactant's coverage, and a landing's is for one site at its dose's pressure. The bonds and the prefactor are rev-vdW-DF2's, and the prefactor goes with the electronic barrier at 300 °C. The lists of fastest steps rank only scissions, chosen transfers and desorption, and not additions or most other reverse steps, which may be faster.", "cycle": {"simulation": "rev-vdW-DF2's at 400 °C", "outcome": "no growth of W, with solid WC favoured", "route": "A closed route for one unit of film, which doesn't run at any useful rate. It's pieced together from the commonest steps in any of that simulation's cycles, with a preference for taking up a co-reactant and for ordinary by-products.", "net": {"reaction": "WCl5(g) + 5/2 CH3CH2OH(g) → W(s) + 5/2 CH3CHO(g) + 5 HCl(g)", "electronic energy, and free energy at 200, 300 and 400 °C with each gas at 1 bar, in eV": {"rev-vdW-DF2": [2.91, -0.37, -0.91, -1.46], "r²SCAN+rVV10": [3.33, 0.05, -0.49, -1.04], "optB88-vdW": [3.17, -0.1, -0.65, -1.2], "RPBE": [2.47, -0.81, -1.35]}, "by_other_methods": {"about": "Enthalpy at 298 K, partly from measurement. The gases and the solid's free atoms are in each method, in Gaussians, with rev-vdW-DF2's vibrations. The atoms condense by their elements' measured enthalpies of sublimation (CRC Handbook, 2000), and a compound forms from its elements in rev-vdW-DF2. It has no spin–orbit coupling, whose lowering of a heavy atom would put deposition further downhill. No rate or simulation uses it. Against the tabulated enthalpies of 12 reductions of gaseous halides and oxides by H₂, the mean absolute error was 0.46 eV (20% of the mean size) in ωB97M-V, 0.55 (23%) in ωB97M(2) and 0.35 (15%) in CCSD(T). So ωB97M-V missed our pass mark (0.5 eV and 15%). On the 26 reactions by which the slabs' methods were checked, the mean absolute error was 0.72 eV (21% of the mean size) in ωB97M-V, 0.85 (25%) in ωB97M(2) and 0.32 (9.4%) in CCSD(T). On the 3 that burn ligands, the mean absolute error was 1.68 eV (2.7% of the mean size) in ωB97M-V, 1.68 (2.7%) in ωB97M(2) and 0.32 (2.1%) in CCSD(T) (on the 1 that gave a value). No scored case had Rh or Ir.", "enthalpy_at_25_°C_eV": {"CCSD(T)": 1.72, "ωB97M-V": 1.61, "ωB97M(2)": 2.1}}}, "doses": [{"dose": "WCl5", "sum": "WCl5(g) → W(s) + 5 Cl*", "steps": [{"step": "WCl5(g) → WCl5*", "rev-vdW-DF2": [-5.7, 0.0, 3.6, 3.6, 3.6], "r²SCAN+rVV10": [-6.14, 0.0, 3.6, 3.6, 3.6], "optB88-vdW": [-5.54, 0.0, 3.6, 3.6, 3.6], "RPBE": [-3.6, 0.0, 3.6, 3.6, 3.6]}, {"step": "WCl5* → WCl4* + Cl*, with no saddle by assumption", "note": "Many starts of WCl5* fell apart as they relaxed on the learned potential PET-MAD, so the simulation lets it split and rejoin with no saddle, beside any path that has one. DFT didn't test that.", "reaction_energy_eV": {"rev-vdW-DF2": -0.87, "r²SCAN+rVV10": -0.96, "optB88-vdW": -0.84, "RPBE": -0.74}}, {"step": "WCl4* → WCl3* + Cl*", "note": "In DFT further bonds parted beyond its top.", "rev-vdW-DF2": [-0.52, 0.02, 12.6, 12.6, 12.6], "r²SCAN+rVV10": [-0.58, 0.0, 12.8, 12.8, 12.8], "optB88-vdW": [-0.53, 0.03, 12.5, 12.5, 12.6], "RPBE": [-0.84, 0.07, 12.1, 12.2, 12.3], "bonds_at_the_saddle": "W–Cl 2.79 Å", "log10_prefactor": 12.8}, {"step": "WCl3* → WCl2* + Cl*", "rev-vdW-DF2": [-0.89, 0.41, 8.5, 9.3, 9.8], "r²SCAN+rVV10": [-1.0, 0.43, 8.3, 9.1, 9.6], "optB88-vdW": [-0.84, 0.41, 8.5, 9.3, 9.8], "RPBE": [-0.68, 0.56, 6.9, 7.9, 8.6], "bonds_at_the_saddle": "W–Cl 2.46 Å", "log10_prefactor": 12.8}, {"step": "WCl2* → WCl* + Cl*", "rev-vdW-DF2": [0.08, 0.74, 5.3, 6.7, 7.7], "r²SCAN+rVV10": [-0.05, 0.8, 4.7, 6.2, 7.3], "optB88-vdW": [0.09, 0.75, 5.3, 6.7, 7.7], "RPBE": [-0.1, 0.79, 4.8, 6.3, 7.3], "bonds_at_the_saddle": "W–Cl 3.09 Å", "log10_prefactor": 13.2}, {"step": "WCl* → W* + Cl*", "rev-vdW-DF2": [-0.03, 0.47, 7.5, 8.4, 9.0], "r²SCAN+rVV10": [-0.03, 0.55, 6.6, 7.6, 8.3], "optB88-vdW": [0.03, 0.49, 7.3, 8.2, 8.8], "RPBE": [0.32, 0.77, 4.3, 5.7, 6.7], "bonds_at_the_saddle": "W–Cl 2.92 Å", "log10_prefactor": 12.5}, {"step": "W* → W(s)", "reaction_energy_eV": {"rev-vdW-DF2": -1.3, "r²SCAN+rVV10": -1.36, "optB88-vdW": -1.22, "RPBE": -1.2}}]}, {"dose": "CH3CH2OH", "sum": "5/2 CH3CH2OH(g) + 5 Cl* → 5/2 CH3CHO(g) + 5 HCl(g)", "steps": [{"step": "CH3CH2OH(g) → CH3CH2OH*", "times": "5/2", "rev-vdW-DF2": [-0.97, 0.0, 5.1, 5.0, 5.0], "r²SCAN+rVV10": [-1.13, 0.0, 5.1, 5.0, 5.0], "optB88-vdW": [-1.01, 0.0, 5.1, 5.0, 5.0], "RPBE": [-0.27, 0.0, 4.0, 3.7, 3.5]}, {"step": "CH3CH2OH* → CH3CH2O* + H*", "times": "5/2", "rev-vdW-DF2": [-1.52, 0.31, 10.9, 11.2, 11.4], "r²SCAN+rVV10": [-1.72, 0.31, 11.0, 11.3, 11.5], "optB88-vdW": [-1.5, 0.36, 10.4, 10.8, 11.1], "RPBE": [-1.25, 0.45, 10.0, 10.4], "bonds_at_the_saddle": "O–H 1.20 Å", "log10_prefactor": 13.9}, {"step": "CH3CH2O* → CH3CHO* + H*", "times": "5/2", "rev-vdW-DF2": [-0.3, 0.82, 5.7, 7.0, 7.9], "r²SCAN+rVV10": [-0.48, 0.8, 5.9, 7.1, 8.0], "optB88-vdW": [-0.16, 0.92, 4.6, 6.1, 7.1], "RPBE": [-0.2, 0.93, 4.6, 6.0, 7.0], "bonds_at_the_saddle": "C–H 1.55 Å", "log10_prefactor": 14.2}, {"step": "CH3CHO* → CH3CHO(g)", "times": "5/2", "rev-vdW-DF2": [2.22, 2.22, -5.3, -1.3, 1.5], "r²SCAN+rVV10": [2.58, 2.58, -9.2, -4.5, -1.2], "optB88-vdW": [2.15, 2.15, -4.6, -0.7, 2.0], "RPBE": [1.23, 1.23, 5.2, 7.4, 8.9], "log10_prefactor": 18.2}, {"step": "Cl* + H* → HCl*", "times": "5", "rev-vdW-DF2": [2.37, 2.38, -10.8, -6.2, -2.9], "r²SCAN+rVV10": [2.64, 2.66, -13.6, -8.5, -4.9], "optB88-vdW": [2.33, -10.2, -5.7, -2.5], "RPBE": [2.18, 2.19, -8.7, -4.5, -1.5], "bonds_at_the_saddle": "Cl–H 1.32 Å", "log10_prefactor": 14.8}, {"step": "HCl* → HCl(g)", "times": "5", "rev-vdW-DF2": [0.34, 0.34, 10.9, 11.4, 11.7], "r²SCAN+rVV10": [0.43, 0.43, 10.0, 10.6, 11.1], "optB88-vdW": [0.35, 0.35, 10.8, 11.3, 11.6], "RPBE": [-0.07, 0.0, 13.0, 13.1, 13.1], "log10_prefactor": 14.4}]}]}, "competing_reactions": {"fastest_steps_of_each_reactant_and_ligand": {"WCl5*": [{"step": "WCl5* → WCl4* + Cl*, with no saddle by assumption", "values": "as above"}, {"step": "WCl5* → WCl4* + Cl*", "rev-vdW-DF2": [-0.87, 0.1, 11.7, 11.9, 12.0], "r²SCAN+rVV10": [-0.96, 0.07, 12.1, 12.2, 12.3], "optB88-vdW": [-0.84, 0.11, 11.6, 11.8, 12.0], "RPBE": [-0.74, 0.13, 11.4, 11.6, 11.8], "bonds_at_the_saddle": "W–Cl 2.78 Å", "log10_prefactor": 12.8}, {"step": "WCl5* + H* → WCl4* + HCl*", "note": "Its top isn't a converged saddle, but is held where a learned potential's was.", "rev-vdW-DF2": [1.51, -5.0], "r²SCAN+rVV10": [1.68, 2.44, -10.7, -6.0, -2.8], "optB88-vdW": [1.48, 2.29, -9.0, -4.7, -1.6], "RPBE": [1.44, 2.26, -8.7, -4.4, -1.4], "log10_prefactor": 15.4}, {"step": "WCl5* → WCl5(g)", "rev-vdW-DF2": [5.7, 5.7, -41.7, -31.3, -24.0], "r²SCAN+rVV10": [6.14, 6.14, -46.4, -35.2, -27.3], "optB88-vdW": [5.54, 5.54, -40.0, -29.9, -22.8], "RPBE": [3.6, 3.6, -19.3, -12.8, -8.3], "log10_prefactor": 18.8}], "CH3CH2OH*": [{"step": "CH3CH2OH* → CH3CH2O* + H*", "values": "as above"}, {"step": "CH3CH2OH* → CH3CH2OH(g)", "rev-vdW-DF2": [0.97, 0.97, 6.6, 8.3], "r²SCAN+rVV10": [1.13, 1.13, 4.9, 6.8, 8.1], "optB88-vdW": [1.01, 1.01, 6.2, 7.9, 9.1], "RPBE": [0.27, 0.27, 13.0, 13.1, 13.1], "log10_prefactor": 16.8}, {"step": "CH3CH2OH* → CH3CHOH* + H*", "rev-vdW-DF2": [-0.52, 0.66, 6.6, 7.6, 8.3], "r²SCAN+rVV10": [-0.7, 0.66, 6.7, 7.6, 8.3], "optB88-vdW": [-0.41, 0.76, 5.6, 6.7, 7.5], "RPBE": [-0.24, 0.86, 4.5, 5.9, 6.8], "bonds_at_the_saddle": "C–H 1.49 Å", "log10_prefactor": 13.4}]}, "the_precursor_alone": {"about": "One dose and purge of the precursor on the clean face at 400 °C, in rev-vdW-DF2's simulation.", "gases_given_off_less_taken_up_per_nm2": {"WCl5(g)": -5.9, "WCl4(g)": 4.0, "Cl2(g)": 1.4}, "left_on_each_nm2": {"Cl*": 10}, "doubt": "For its gases to leave at 400 °C, the model's crowding has to weaken their binding: WCl4's by at least 2.8 eV and Cl2's by at least 3.4 eV. On a real face they may stay, or react in another way.", "one_of_its_routes": "WCl5(g) → WCl4(g) + Cl*", "steps": [{"step": "WCl5(g) → WCl5*", "values": "as above"}, {"step": "WCl5* → WCl4* + Cl*, with no saddle by assumption", "values": "as above"}, {"step": "WCl4* → WCl4(g)", "rev-vdW-DF2": [5.45, 5.45, -38.6, -28.6, -21.7], "r²SCAN+rVV10": [5.6, 5.6, -40.1, -29.9, -22.8], "optB88-vdW": [5.3, 5.3, -36.9, -27.3, -20.5], "RPBE": [3.36, 3.36, -16.3, -10.2, -6.0], "log10_prefactor": 19.3}]}, "by_thermodynamics": {"about": "Each reactant's most favourable overall reaction by itself or with the film, whatever its rate, among the calculated solids and this network's gases, by rev-vdW-DF2's free energy at 300 °C.", "WCl5": "none", "CH3CH2OH": {"reaction": "2.362 W(s) + CH3CH2OH(g) → 0.02128 W17O47(s) + 2 WC(s) + 3 H2(g)", "electronic energy, and free energy at 200, 300 and 400 °C with each gas at 1 bar, in eV": {"rev-vdW-DF2": [-1.23, -2.7, -2.87, -3.05], "r²SCAN+rVV10": [-1.01, -2.49, -2.66, -2.83], "optB88-vdW": [-1.32, -2.79, -2.96, -3.14], "RPBE": [-0.2, -1.67, -1.84, -2.02]}, "agreement": "The functionals agree on the sign at 300 °C, where they differ by up to 1.12 eV, or 43% of its mean size."}}, "decomposition_in_the_gas": {"method": "Single points in Gaussian bases in our DFT code, on PBE0-D3(BJ) structures, for the single steps that a search with the learned potential OrbMol-v2 found likeliest. Saddles have transition-state theory's rates, and bonds that break without one a ceiling, from rejoining at every collision. The rates are for 10 Pa of the vapour in 100 Pa of N2, and are forward ones alone, so less is lost where the products rejoin. Surfaces, chains and routes of several steps aren't counted, and can be far faster. Against 5 measured rates of silanes' and aluminium alkyls' eliminations at high pressure, the rates were off by a mean factor of 18.1 in ωB97M-V, 19.8 in PBE0-D3(BJ) and 86.0 in r²SCAN-D4. As free-energy barriers, in ωB97M-V, 8 differences between them of over 0.2 eV (0.68 on average) were 29% off, and 100% had the right sign. So ωB97M-V missed our pass mark (tenfold, with differences under 50% off and 85% right in sign). No transition metal's rate was checked, nor the slowing at low pressure. These rates aren't in the simulation.", "WCl5": {"fastest_at_400_°C": "WCl5 → WCl4 + Cl", "log10 of a ceiling on the calculated channels' forward rate per second at 200, 300 and 400 °C": {"ωB97M-V": [-11.3, -6.5, -3.4], "PBE0-D3(BJ)": [-12.7, -7.7, -4.2], "r²SCAN-D4": [-14.1, -8.8, -5.2], "ωB97M(2)": [-12.9, -7.8, -4.4], "CCSD(T)": [-11.7, -6.9, -3.6]}}, "CH3CH2OH": {"fastest_at_400_°C": "CH3CH2OH → C2H4 + H2O", "log10 of the calculated channels' forward rate per second at 200, 300 and 400 °C": {"ωB97M-V": [-16.4, -11.2, -7.5], "PBE0-D3(BJ)": [-16.1, -10.9, -7.2], "r²SCAN-D4": [-14.7, -9.7, -6.2], "ωB97M(2)": [-16.9, -11.6, -7.8], "CCSD(T)": [-17.1, -11.8, -7.9]}}}}, "simulated_growth": {"about": "Simulated every 25 °C. Growth is the metal's atoms a nm² in the last cycle, and counts from 0.15. It's unlimited, as in chemical vapour deposition, if it's over 30 or if a dose of the precursor by itself still deposits over a quarter as much after 200 to 1,900 s of it, on the shared steps, which lack any traps or routes that this cycle's add. That deposit may then still be changing, by tenfold or more. What one reactant deposits otherwise is named at about that share, and etching is a net loss of the metal. Such rates assume an endless supply of gas. Self-limited growth needn't be saturated, since the cycle may clear the residues that stop a reactant by itself. A window is where growth is self-limited, the metal's share of the deposit is within 9 at.% of the film's, the precursor doesn't go on depositing with its residues, and no foreign solid is named. One is named only if it's favoured at the end of every dose (in unlimited growth, of the precursor's), among the elements and the incomplete set of compounds, nearly all binary, that were calculated. The face also has to hold over one atom a nm² of each of its foreign elements, even if only in whole ligands, so a solid may be favoured within a window too. Of several, the one that gains most for each of its atoms is named, though another may be more stable. All four functionals put every checked deposition from a halide, a carbonyl or RuO4 too far uphill, by about half of its enthalpy's mean size, so a lack of growth, or etching, may be false even where they agree.", "doubt": "WCl4 leaves as fast as its vapour pressure in the model allows at 125 °C in rev-vdW-DF2; 75 °C in r²SCAN+rVV10; 150 °C in optB88-vdW. That rate is an upper bound, and the pressure can be several powers of ten off, so any etching, onset or end of growth there is unsure. Up to 400 °C the film is etched as WCl4 in only some functionals (375 to 400 °C in RPBE), so that may be their error.", "rev-vdW-DF2": {"outcomes": {"50 to 125 °C": "no growth of W", "150 to 175 °C": "no growth of W, with solid WCl4 favoured", "200 to 275 °C": "no growth of W, with solid WCl3 favoured", "300 to 350 °C": "no growth of W", "375 to 425 °C": "no growth of W, with solid WC favoured", "450 to 650 °C": "no growth of W, with solid C favoured"}, "°C": [100, 150, 200, 250, 300, 350, 400], "W in a cycle": [0, 0, 0, 0, 0, 0, 0], "W from the precursor alone": [0, 0, 0, 0, 0, 0, 0], "at_400_°C_where_the_cycles_give_no_growth": {"left_on_each_nm2": {"Cl*": 7.3, "C2*": 2.1}}}, "r²SCAN+rVV10": {"outcomes": {"50 to 100 °C": "no growth of W", "125 °C": "no growth of W, with solid WCl4 favoured", "150 to 250 °C": "no growth of W, with solid WCl3 favoured", "275 to 350 °C": "no growth of W, with solid WCl2 favoured", "375 to 400 °C": "no growth of W", "425 °C": "no growth of W, with solid WC favoured", "450 to 650 °C": "no growth of W, with solid C favoured"}, "°C": [100, 150, 200, 250, 300, 350, 400], "W in a cycle": [0, 0, 0, 0, 0, 0, 0], "W from the precursor alone": [0, 0, 0, 0, 0, 0, 0], "at_400_°C_where_the_cycles_give_no_growth": {"left_on_each_nm2": {"Cl*": 10}}}, "optB88-vdW": {"outcomes": {"50 to 150 °C": "no growth of W", "175 °C": "no growth of W, with solid WCl2 favoured", "200 to 275 °C": "no growth of W, with solid WCl3 favoured", "300 to 325 °C": "no growth of W, with solid WCl2 favoured", "350 to 425 °C": "no growth of W", "450 to 650 °C": "no growth of W, with solid C favoured"}, "°C": [100, 150, 200, 250, 300, 350, 400], "W in a cycle": [0, 0, 0, 0, 0, 0, 0], "W from the precursor alone": [0.0057, 0.015, 0, 0, 0, 0, 0], "at_400_°C_where_the_cycles_give_no_growth": {"left_on_each_nm2": {"Cl*": 10, "C2*": 0.08}}}, "RPBE": {"outcomes": {"50 to 350 °C": "no growth of W", "375 to 575 °C": "etching, with solid WC favoured", "600 to 650 °C": "no growth of W, with solid C favoured"}, "°C": [100, 150, 200, 250, 300, 350, 400], "W in a cycle": [0, 0, 0, 0, 0, -0.14, -0.42], "W from the precursor alone": [0, 0, 0, 0, 0, -0.014, -0.4], "still_changing_in_the_last_cycle": "425 to 650 °C", "at_350_°C_where_the_cycles_give_no_growth": {"left_on_each_nm2": {"Cl*": 8.2, "C2*": 0.25}}}, "rev-vdW-DF2, if every adsorbate crowds every other": {"50 to 125 °C": "no growth of W", "150 to 175 °C": "no growth of W, with solid WCl4 favoured", "200 to 275 °C": "no growth of W, with solid WCl3 favoured", "300 to 500 °C": "no growth of W", "525 to 650 °C": "no growth of W, with solid WC favoured"}, "rev-vdW-DF2, if a metal atom can join or leave the film with one halogen, as at a kink": {"50 to 125 °C": "no growth of W", "150 to 175 °C": "no growth of W, with solid WCl4 favoured", "200 to 275 °C": "no growth of W, with solid WCl3 favoured", "300 to 350 °C": "no growth of W", "375 to 400 °C": "no growth of W, with solid WC favoured", "425 to 650 °C": "no growth of W, with solid C favoured"}}, "one_simulated_cycle": {"about": "Cycle 100 of rev-vdW-DF2's simulation at 400 °C, on each nm². Only the largest amounts are given.", "doses": [{"dose": "WCl5", "gases_given_off_less_taken_up": {"WCl5(g)": -2.1, "WCl4(g)": 2.1, "Cl2(g)": 1.0, "WOCl4(g)": 0.019}, "left_after_its_purge": {"Cl*": 7.4, "C2*": 2.1}}, {"dose": "CH3CH2OH", "gases_given_off_less_taken_up": {"H2(g)": 0.12, "CH3CH2OH(g)": -0.12, "CH3CHO(g)": 0.1, "HCl(g)": 0.078}, "left_after_its_purge": {"Cl*": 7.3, "C2*": 2.1}}], "atoms_still_piling_up_in_each_cycle": {"C": 0.04}}, "simulated_window_up_to_400_°C": {"rev-vdW-DF2": "none", "r²SCAN+rVV10": "none", "optB88-vdW": "none", "RPBE": "none", "agreement": "No functional has one.", "rev-vdW-DF2, if every adsorbate crowds every other": "none", "rev-vdW-DF2, if a metal atom can join or leave the film with one halogen, as at a kink": "none"}}